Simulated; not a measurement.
{"material": "amorphous Al₅₉Si₂₂La₁₉ oxide", "nominal_atomic_percent": {"Al": 22.61, "La": 7.28, "O": 61.69, "Si": 8.43}, "how_its_cells_were_made": "The learned potential PET-MAD-S 1.6 cooled 6 melts of about 100 atoms (starting temperature 3600 to 4200 K) at 80 to 92 K/ps, with its pressure corrected to DFT's, to 45% of their starting temperature, and then to 300 K in a few ps. VASP, in r²SCAN+rVV10 without spin, then relaxed each glass's atoms and volume at 0 K. Springs kept the hot anions from pairing. So fast a quench leaves more disorder than a real glass has, and the composition may really crystallise or unmix.", "cell": "Number 4 of 6. One cell's values scatter about the glass's.", "atoms_in_the_cell": {"Al": 23, "La": 7, "O": 63, "Si": 9}, "structure": {"method": "A learned potential's quench, last relaxed in r²SCAN+rVV10 by our DFT code.", "cubic_cell_side_angstrom": 11.006, "positions_angstrom": {"Al": [[6.27, 8.81, 4.46], [7.97, 6.1, 5.52], [8.86, 8.96, 5.39], [7.86, 0.41, 3.24], [8.07, 2.43, 7.13], [0.61, 9.58, 9.39], [5.0, 2.12, 7.69], [1.11, 0.23, 5.78], [2.6, 0.62, 8.39], [4.22, 5.2, 1.59], [2.4, 7.3, 8.55], [7.81, 6.79, 10.75], [9.85, 3.94, 5.05], [1.97, 5.62, 10.92], [10.62, 6.91, 9.79], [8.73, 3.75, 10.54], [0.01, 3.25, 0.7], [5.02, 5.6, 4.62], [5.06, 0.76, 3.95], [5.54, 10.76, 1.2], [3.99, 8.01, 0.25], [4.06, 10.43, 6.16], [6.62, 3.17, 5.02]], "La": [[6.03, 9.37, 8.97], [1.32, 3.45, 8.44], [1.38, 7.96, 4.73], [5.41, 5.39, 9.41], [3.21, 2.21, 0.85], [9.21, 0.38, 0.11], [9.97, 6.35, 2.49]], "O": [[0.25, 9.57, 0.13], [1.45, 3.98, 0.06], [4.43, 0.47, 2.38], [2.14, 10.09, 8.91], [4.97, 7.46, 5.04], [4.49, 4.08, 0.29], [7.64, 2.44, 0.07], [5.27, 10.25, 4.86], [7.24, 0.39, 9.63], [3.07, 6.37, 0.99], [9.75, 4.43, 0.96], [6.63, 5.02, 5.15], [9.47, 0.91, 2.71], [10.16, 2.49, 10.35], [2.6, 1.91, 9.57], [8.38, 3.08, 5.52], [5.23, 1.13, 0.07], [4.28, 0.48, 7.68], [3.7, 3.16, 7.09], [3.81, 7.69, 9.52], [6.72, 7.41, 9.53], [5.36, 6.8, 0.67], [4.73, 8.98, 7.04], [0.62, 1.93, 1.72], [7.72, 6.82, 1.59], [8.56, 5.99, 7.15], [10.61, 3.04, 3.82], [8.44, 9.48, 7.07], [10.69, 10.33, 6.3], [6.36, 2.31, 6.62], [9.02, 1.08, 7.38], [10.22, 8.0, 4.86], [10.38, 5.32, 9.06], [0.5, 8.24, 2.47], [2.42, 10.03, 5.68], [5.8, 2.7, 9.12], [0.9, 5.54, 3.6], [10.54, 4.21, 6.71], [5.95, 8.42, 2.78], [2.74, 7.37, 6.82], [7.62, 5.1, 10.36], [7.88, 10.02, 4.3], [2.25, 5.62, 9.16], [10.14, 10.41, 8.96], [8.55, 3.61, 8.38], [5.45, 5.75, 2.84], [3.24, 5.81, 4.54], [3.87, 1.33, 5.15], [3.04, 4.14, 2.53], [4.81, 3.64, 4.7], [9.29, 7.61, 10.55], [7.53, 7.74, 5.16], [0.77, 0.7, 4.14], [9.17, 5.42, 4.44], [5.15, 9.4, 0.18], [0.72, 6.9, 0.23], [6.63, 1.64, 3.91], [0.7, 7.89, 8.8], [2.16, 3.48, 4.93], [2.62, 8.88, 0.92], [1.54, 1.32, 7.12], [7.24, 10.93, 1.65], [5.02, 6.17, 7.26]], "Si": [[1.09, 8.47, 1.01], [6.47, 1.71, 10.24], [6.18, 7.03, 2.05], [9.55, 10.6, 7.44], [9.45, 4.86, 7.79], [10.89, 1.61, 3.18], [3.57, 2.9, 5.48], [2.26, 4.74, 3.84], [4.37, 7.45, 6.57]]}}, "density": {"method": "The volume that VASP's r²SCAN+rVV10 gave after the learned potential's quench.", "known_error": "It was 4% from the measured density (root mean square) in 45 oxide glasses and dense films.", "g_per_cm3": 3.55}, "thermal_conductivity": {"method": "Calculated by the harmonic theory of Allen and Feldman, in r²SCAN+rVV10 without spin, by our plane-wave PAW DFT code. That relaxed the cell's atoms again at its volume, to 0.003 eV/Å, and found its force constants by perturbation theory, at 500 eV and Γ. They were interpolated to 4×4×4 wavevectors, with the long-ranged forces of the Born charges. A mode's diffusivity sums its couplings to the others by the heat flux, and we gave that sum's delta function a Gaussian's standard deviation of 1.4 meV, which is four spacings of the lower half of the modes. The modes have Bose–Einstein statistics, and the structure is frozen at every temperature. Anharmonicity, the long free paths of sound waves, any electrons' heat and a film's interfaces are left out.", "known_error": "It usually reads low, and it failed its check on films. For about 55 bulk oxide glasses at room temperature, it gave a median 0.8 of the measured value, and 0.65 to 1.1 for eight in ten. About a quarter of those were measured as diffusivities, which we multiplied by our own heat capacities. For 19 oxide and nitride films the median was 0.8 too, but that range was 0.5 to 1.6, and it predicted the changes between one laboratory's films no better than assuming none. In–Zn and In–Ga–Zn oxides read 0.45 to 0.75, and no oxide of Hf or Zr could be checked. Other temperatures are nearly unchecked, and the cold values can be much lower still, as Si₃N₄'s was at 100 K.", "cautions": ["Some of these results are doubtful; see the notes after them."], "at_300_k_w_per_m_k": 0.871, "along_x_y_and_z_at_300_k_w_per_m_k": [0.902, 0.879, 0.833], "by_temperature_w_per_m_k": {"100 K": 0.408, "150 K": 0.585, "200 K": 0.712, "250 K": 0.804, "300 K": 0.871, "400 K": 0.96, "500 K": 1.01, "600 K": 1.04}, "notes_on_the_results": {"cautions": ["In this cell, some interpolated modes away from Γ are imaginary, and are left out."]}}, "dielectric_response": {"method": "Perturbation theory in r²SCAN+rVV10 by our DFT code, on a shifted 2×2×2 mesh, with the ions' part from the harmonic modes at Γ. One soft mode can dominate that part in a cell.", "known_error": "These weren't themselves checked against measurements. In 356 oxide cells both constants were a median 2% above those of a method in VASP, whose static constant erred by about 25% against measured oxides. That one was 1.6 to 1.8 times too high for five of nine films with much La or Zr, and only 0.4 to 0.6 of the four highest measured constants, those of Nb₂O₅, SrTa₂O₆, LaLuO₃ and a bismuth borate.", "electronic_dielectric_constant": 2.84, "static_dielectric_constant": 10.0, "mean_born_charges_e": {"Al": 2.71, "La": 3.91, "O": -1.87, "Si": 3.11}}, "run_times": ["r²SCAN+rVV10 relaxation, perturbation theory with a field and Allen–Feldman sums in our DFT code (102 atoms): 443 s on 16 vCPUs (AMD EPYC)."]}